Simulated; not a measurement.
{"formula": "Zn2GeSiP4", "space_group": "I-4", "property": "point defect", "of": {"defect": "P vacancy"}, "method": {"name": "HSE06 supercell at one k-point, with the atoms held where r²SCAN left them after a search in PBEsol, and corrected for its size", "program": "VASP 6.6.1, with our DFT code for the band gap and the permittivities, and pydefect 0.10.1 for the correction", "known_error": "Seven anion vacancies' levels were 0.5 eV from measured ones on average."}, "notes": ["Charges from +3 to −1 were calculated, in a supercell of 48 atoms whose images lie 10.1 Å apart. There, at one mean-value k-point, away from Γ, VASP relaxed 13 defect structures with PBEsol, and then, with r²SCAN, the best at each charge that the defect held. A relaxation stops, often at its first step in the second functional, once it is predicted to gain under 4 meV more in the first or 8 meV in the second, and that gain is counted. One that runs out of steps may have up to 50 meV left. The size correction (after Kumagai and Oba) uses a static permittivity of 11.7 to 11.9 by axis.", "The remaining notes are on the crystal's structure and ground state.", "The gap in r²SCAN is typically 20 to 30% too narrow, by our tests."], "structure": {"cell": {"a": 5.413, "c": 10.595}, "sites": [["Zn", "2a", 0, 0, 0], ["Zn", "2c", 0, 0.5, 0.25], ["Ge", "2b", 0, 0, 0.5], ["Si", "2d", 0, 0.5, 0.75], ["P", "8g", 0.2395, 0.2563, 0.6277]], "relaxed_in": "r²SCAN", "starting_structure": "a calculated one from the Open Quantum Materials Database"}, "values": {"host_band_gap_eV": 1.89, "stable_charges": [1, 0, -1], "transition_levels": [{"charges": "+1/0", "above_valence_band_eV": 0.72, "below_conduction_band_eV": 1.17}, {"charges": "0/-1", "above_valence_band_eV": 1.18, "below_conduction_band_eV": 0.71}]}, "ground_state": {"method": "r²SCAN", "program": "our DFT code", "energy_above_hull_meV_per_atom": 0, "magnetic_order": "none"}, "notes_on_the_results": {"notes": ["VASP then ran HSE06 on five of the defect's structures and on the perfect cell, with the atoms held. Those are the states that were stable in r²SCAN or might become so, and the hybrid hasn't tested any other charge. The valence-band top is the perfect cell's highest level, moved by r²SCAN's step from its k-point to the true top, and the gap of 1.9 eV is HSE06's by our DFT code.", "As the Fermi level rises through the gap, the defect's charge goes from +1 to 0, then −1. (+1/0) lies 0.72 eV above the valence-band top and 1.17 eV below the conduction-band bottom. (0/−1) lies 1.18 eV above the valence-band top and 0.71 eV below the conduction-band bottom.", "Counting from the valence-band top, the study from r²SCAN's energies, in the same gap, has (+1/0) at 0.72 eV; (0/−1) at 1.20 eV.", "At a charge of +1, its nearest Si (at first 2.26 Å away) moves about 0.1 Å outwards, its nearest Ge (at first 2.33 Å away) moves about 0.35 Å inwards, and its 2 nearest Zn (at first 2.36 Å away) move about 0.35 Å outwards. At a charge of 0, with one unpaired electron and 49% of the atoms' spin on one Si and one Ge, its nearest Si (at first 2.26 Å away) moves about 0.05 Å inwards, its nearest Ge (at first 2.33 Å away) moves about 0.35 Å inwards, and its 2 nearest Zn (at first 2.36 Å away) move about 0.3 Å outwards. At a charge of −1, its nearest Si (at first 2.26 Å away) moves about 0.25 Å inwards, its nearest Ge (at first 2.33 Å away) moves about 0.35 Å inwards, and its 2 nearest Zn (at first 2.36 Å away) move about 0.2 Å outwards."]}, "run_times": {"this_property": ["Our DFT code, r²SCAN single point (8 atoms, 75 k-points): 7 s on 4 vCPUs (AMD EPYC).", "Our DFT code, HSE06 single point with band energies, 2 runs (8 atoms, 5×5×5 k-mesh): 62 s (bands at 1 k-point) and 91 s (bands at 3 k-points) on 16 vCPUs (AMD EPYC).", "Our DFT code, r²SCAN single point with band energies (8 atoms, 128 k-points, bands at 4 k-points): 10 s on 4 vCPUs (AMD EPYC).", "Our DFT code, r²SCAN DFPT Γ-point phonons, permittivity and Born charges with their ground state (8 atoms, 5×5×5 k-mesh, further k-points of its own for the field's response): 27 s on 16 vCPUs (AMD EPYC).", "pydefect, finite-size charge corrections, 18 runs: 2 to 3 s each on 4 vCPUs, summing to 39 s.", "Its runs, timed or not, include those on the perfect crystal, and the semilocal search for the defect's structures."]}}